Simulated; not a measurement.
{"formula": "Mn2SiF8", "space_group": "C2/m", "property": "altermagnetism and spin splitting", "method": {"name": "r²SCAN+U (U = 1.7 eV on Mn)", "program": "dft", "known_error": "Its classing of a given order agreed with a second analysis for all 137 antiferromagnets in our tests, so it is as sure as the calculated order and structure."}, "notes": ["These values belong to the calculated collinear order, which may well not be the real one, and another order would have others.", "The remaining notes are on the crystal's structure and ground state.", "In our tests on five chlorides and bromides, the gap in r²SCAN with a U was up to 1.5 eV too narrow. We have tested no fluoride, whose gap may be several eV too narrow.", "r²SCAN+U can choose the wrong magnetic order, or give one to a crystal that really has none."], "caution": "The crystal's structure or ground state is in some doubt; see the notes after the results.", "values": {"is_altermagnet": false, "largest_spin_moment_within_a_sphere_μB": 4.25}, "structure": {"cell": {"a": 8.738, "b": 6.752, "c": 4.301, "beta": 107.3}, "sites": [["Mn", "4i", 0.3448, 0, 0.6579], ["Si", "2a", 0, 0, 0], ["F", "4i", 0.1212, 0, 0.768], ["F", "4i", 0.4058, 0, 0.2051], ["F", "8j", 0.1187, 0.1771, 0.2405]], "relaxed_in": "r²SCAN+U (U = 1.7 eV on Mn)", "starting_structure": "a calculated one from the Alexandria database"}, "ground_state": {"method": "r²SCAN+U", "program": "dft", "energy_above_hull_meV_per_atom": 43, "magnetic_order": "antiferromagnetic"}, "notes_on_the_results": {"notes": ["In the calculated order, spins are parallel out to 3.36 Å, and opposed in all of the Mn–Mn pairs at 3.38 Å and in none at 3.83 Å. The real crystal's pattern can be another.", "It isn't an altermagnet, since a translation takes one spin's atoms to the other's, which makes the two spins' bands the same at every k-point. None of the orders that were searched is one.", "The remaining notes are on the crystal's structure and ground state.", "The crystal's relaxation moved far from the starting structure."]}}